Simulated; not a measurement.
{"defect": "N in place of Si", "passivant": "H", "place": "8.2 Å into the Si from interface 2, the lower (001) face of Si under HfO₂", "stack": "HfO₂ on Si(001)", "series": ["H beside N on the Si site of Si in a stack of HfO₂ on Si(001), by its depth at interface 1, the upper (001) face of Si under HfO₂"], "model": "The clean cell has 237 atoms and is 10.9 × 10.9 Å in the plane. It repeats 17 Å of Si and 14 Å of amorphous HfO₂, with no vacuum. The cell is a periodic stack of 17 Å of Si(001), at its own r²SCAN lattice in the plane, and 14 Å of amorphous HfO₂, of about 10.0 g/cm³. The channel's two faces have 24 Si–O and 4 Si–H bonds, and 2 Si–Si between their own atoms. The film has just enough oxygen to close every shell. The learned potentials NEP89 and PET-MAD melted the film and cooled it over about 160 ps, with restraints that kept the faces' chosen bonds, the layers and a small dipole, and kept it from crystallising. It was chosen from several such quenches for a clean gap and a weak field in the channel, in r²SCAN. r²SCAN made and undid 24 defects in it, to let it settle, and relaxed its atoms and its period. A real interface has many local structures, and this is only one model.", "method": "Plane-wave PAW DFT in our DFT code, with waves that fade out about a cutoff of 510 eV and end at 561, the one k-point (¼, ¼, ¼) and 0.01 eV of Gaussian smearing. The meta-GGA r²SCAN and the screened hybrid HSE06 each relaxed all the atoms, at a fixed lattice. The learned potential PET-MAD, which knows no charge, relaxed 46 starts of the bare defect and 78 with the passivant, and proposed their forms. Rough neutral single points, and then the relaxed states' orbitals, suggested which charges could be stable with the Fermi level between about -0.3 and 1.4 eV on HSE06's scale below. No charge past ±4 was tried, nor past ±2 in a cell that differs from the clean one only by an O atom or an added H. r²SCAN relaxed the likeliest forms, and any that were built by rule, with the charge +1, 0 or −1 when bare and +2, +1, 0, −1 or −2 with the passivant. In each charge that the bare defect or the passivated one held, it also relaxed any new form among the lowest two that another learned potential found from those forms and 32 or more distortions. For the bare and the passivated defect that search had two rounds, whose starts and forms are counted together, repeats included. The second had more and other distortions, and handed up to twice as many forms to r²SCAN. HSE06 relaxed the lowest of them, and further starts. Each charge's lowest state was then solved again with a free spin and a search for lower electronic states. A charge counts only if it stays at the defect, and its periodic images are removed by this study's own solution of Komsa and Pasquarello's model for layered dielectrics. The single points are only of the charges that HSE06 holds. So small a cell can't show a shallow level. A layer's band edges are calculated apart, in the same functional on a k-mesh, and lined up by the potential at its inner atoms. They are the bulk material's, and lack a thin layer's confinement, though a monolayer's are those of the lone sheet. A crystal's have r²SCAN's shift from spin–orbit coupling, which nothing else has, and a glass's lie in the tails of its bands. No energy has vibrations or temperature.", "known_errors": "Against 10 measured activation energies of H₂'s reaction with dangling bonds and of the H's loss, with zero-point terms, HSE06 was 0.35 eV off on average (16% of their size). That missed our marks, but beat predicting no change between like cases. The others' mean misses were: HISS 0.36 eV (17%), r²SCAN 0.39 eV (18%). At the Si and Ge of a channel, its barriers counted from H₂ in the gas were on average 0.33 eV too low (21%), and its energies to free an H atom 0.48 eV too high (18%). Some of the measured barriers count from H₂ dissolved in the oxide, which could move that first error by 0.1 eV (6%) either way. Those are all in Si, SiGe, SiC or SiO₂, and no other material's, passivant's or step's energy was checked. r²SCAN's anharmonic X–H stretches were on average 2.6% from 12 measured ones, some of them on free surfaces. That failed our check, as it did no better between like cases than predicting no change. Against 10 measured levels of dangling bonds at Si and SiC under SiO₂, HSE06 was 0.58 eV off on average (28% of the gap). That failed our check, as it did no better between like cases than predicting no change. On Si its +1/0 levels were on average 0.31 eV too low (28%), and its 0/−1 levels 0.13 eV too high (12%). On SiC those of a C adatom over a second-layer C, which may not be the measured centre, were 2.01 eV too high (62%). Against 46 measured levels of main-group defects in bulk crystals, placed in the middle of such stacks' channels, HSE06 gave a value for 43, and was 0.13 eV off on average (7% of the gap). That missed our marks, but beat predicting no change between like cases. Against 24 measured levels of transition metals placed likewise, HSE06 was 0.18 eV off on average (13% of the gap). That passed our check. Against 9 measured levels in insulators, which are less surely assigned, HSE06 gave a value for 7, and was 0.54 eV off on average (8% of the insulator's calculated gap), mostly too low. That missed our marks, but beat predicting no change between like cases. Against 36 measured valence offsets at insulators, HSE06 was 0.73 eV off on average (36% of their size), mostly too low. That missed our marks, but beat predicting no change between like cases. HSE06's isotropic hyperfine couplings were a median of 22% from 9 measured ones. That missed our marks, but beat predicting no change between like cases. This stack's HSE06 barrier for holes from Si into amorphous HfO₂, as a mean over its interfaces, is 0.20 eV (8%) under the median of 6 laboratories' measurements, which span 0.6 eV. This stack's HSE06 barrier for electrons from the valence edge of Si into amorphous HfO₂, as a mean over its interfaces, is 0.07 eV (2%) under one laboratory's measurement. A 4×4 k-mesh moved r²SCAN's formation energies of seven defects by up to 0.03 eV (about 1%) in a stack on Si that is 12 Å wide, and a Si vacancy's by 0.18 eV (about 5%) in one of 11 Å. The search for forms had one round unless the method says two, and it can miss a lower one, above all in a glass. After one round, a harder search put some charge over 0.1 eV lower in r²SCAN in 18 of 70 random defects, by 0.55 eV on average (19% of those formation energies) and up to 1.3. After two, a third round did so in 8 of 50 others, by 0.47 eV on average (23% of those formation energies) and up to 1.0. A state with fewer than two unpaired electrons had our DFT code's light search for lower electronic states, and its standard one lowered none of 180 such states. In 139 defects, VASP's r²SCAN levels on the same structures differed by 0.02 eV on average (0.8% of the first layer's HSE06 gap). In 73 cases drawn at random, a wider search from another seed found a passivated form over 0.1 eV lower in r²SCAN for 21, by up to 3.44 eV (74% of its binding energy). In 69 cases, VASP's r²SCAN binding energy on the same structures differed by 0.03 eV on average (0.5%).", "notes": ["In HSE06's charge 0 the passivant isn't bonded to N238, as it is in the rest. A level between the two sorts moves the passivant, which may have a barrier.", "The lone interstitial: In HSE06's charge +1 it brings the new bonds Si36–H238 and Si43–H238. In HSE06's charge −1 it brings the new bond Si55–H238.", "With the passivant: At a level outside the gap of Si, one of the two charges would in time give its carrier to those bands. It stays at the defect here, since this thin cell's gap is wider or its own atoms hold it."], "conventions": "Edges, levels and orbitals count from each functional's own valence edge of Si, where that layer comes nearest to the bare defect, though a lone interstitial inside that layer counts from the edge at its own place. A built-in field makes that edge vary with depth, which moves any energy that changes the charge. A binding energy is what it takes to remove the passivant, and a reaction energy is negative where passivation gives energy off. An energy at an edge or at mid-gap has the Fermi level there in Si, and each defect in its lowest held charge. Atoms keep their numbers in the clean stack, added ones follow those, and z runs across the layers. Each near atom is at its periodic image nearest the defect, so a bond may cross the cell's edge. An IAO charge is an atom's charge in our DFT code's intrinsic atomic orbitals.", "band_edges_eV": {"HSE06": {"Si": {"valence": 0.0, "conduction": 1.13}, "amorphous HfO₂": {"valence": -2.77, "conduction": 2.78}}, "HISS": {"Si": {"valence": 0.0, "conduction": 1.41}, "amorphous HfO₂": {"valence": -3.12, "conduction": 3.23}}, "TASK": {"Si": {"valence": 0.0, "conduction": 1.0}, "amorphous HfO₂": {"valence": -2.51, "conduction": 2.81}}, "r²SCAN": {"Si": {"valence": 0.0, "conduction": 0.76}, "amorphous HfO₂": {"valence": -2.25, "conduction": 2.19}}, "G₀W₀ from HSE06, in the bulk crystal, on HSE06's scale, with no like correction to the defect's levels": {"known_error": "G₀W₀'s edges aren't shown to be better than the hybrids'. It has no vertex terms or vibrations, its gap of Si is 1.41 eV, or 26% over the 1.12 measured at room temperature, and a start from r²SCAN made seven crystals' gaps 6 to 15% narrower.", "Si": {"valence": -0.55, "conduction": 0.86}}}, "binding_energy_eV": {"against a free H atom": {"with both in charge +1": {"HSE06": 2.26, "HISS": 2.41, "r²SCAN": 2.34}, "with both in charge 0": {"HSE06": 2.9, "HISS": 2.96, "r²SCAN": 2.93}, "at the valence edge": {"HSE06": 2.52, "HISS": 2.51, "r²SCAN": 2.86}, "at mid-gap": {"HSE06": 2.9, "HISS": 2.96, "r²SCAN": 2.93}, "at the conduction edge": {"HSE06": 2.72, "HISS": 2.86, "r²SCAN": 2.87}}, "against interstitial H, as found at one place 7.9 Å into the Si": {"at the valence edge, where HSE06 gives that the charge +1": {"HSE06": 1.09, "r²SCAN": 1.58}, "at mid-gap, where HSE06 gives that the charge +1": {"HSE06": 2.03, "r²SCAN": 2.03}, "at the conduction edge, where HSE06 gives that the charge −1": {"HSE06": 1.77, "r²SCAN": 1.96}}}, "reaction_energy_at_mid-gap_eV": {"exchanging atoms with H₂ molecules": {"HSE06": -0.64, "HISS": -0.7, "r²SCAN": -0.6}}, "effect on the gap of Si": {"bare, it has a deep level in the gap; with the passivant, it is neutral across the gap": ["HSE06", "HISS", "TASK", "r²SCAN"]}, "lowest_held_charges_as_the_Fermi_level_rises_through_that_gap": {"bare": {"HSE06": ["+1", "0", "−1"], "HISS": ["+1", "0", "−1"], "TASK": ["+1", "0", "−1"], "r²SCAN": ["+1", "0", "−1"]}, "passivated": {"HSE06": ["0"], "HISS": ["0"], "TASK": ["0"], "r²SCAN": ["0"]}}, "charge_transition_levels_eV": {"bare": {"+1/0": {"HSE06": 0.38, "HISS": 0.45, "TASK": 0.15, "r²SCAN": 0.07}, "0/−1": {"HSE06": 0.94, "HISS": 1.31, "TASK": 0.8, "r²SCAN": 0.69}}, "passivated": {"+2/+1": {"HSE06": -0.3, "HISS": -0.26, "TASK": -0.52, "r²SCAN": -0.44}, "+1/0": {"HSE06": -0.26, "HISS": -0.1, "TASK": -0.76, "r²SCAN": -0.53}}}, "agreement_of_the_functionals": {"spread_of_the_binding_energy_at_mid-gap": "0.06 eV, or 2% of HSE06's binding energy", "all_give_the_reaction_with_the_elements_one_sign": true}, "bare_at_mid-gap_in_HSE06": [{"charge": "0", "net_spin_moment_mu_B": 1, "atoms": [{"atom": "N238", "bonds_angstrom": {"Si60": 1.833, "Si43": 1.834, "Si42": 1.836}, "bond_angles_degrees": [117.7, 118.6, 118.8], "iao_charge": -0.95}, {"atom": "Si57", "bonds_angstrom": {"Si49": 2.318, "Si67": 2.318, "Si66": 2.319}, "bond_angles_degrees": [112.9, 113.1, 113.7], "iao_charge": -0.03, "iao_charge_in_the_clean_stack": 0.0}, {"atom": "O123", "bonds_angstrom": {"Si5": 1.638, "Hf169": 2.059}, "bond_angles_degrees": [137.3], "iao_charge": -0.87, "iao_charge_in_the_clean_stack": -0.88}, {"atom": "Hf211", "bonds_angstrom": {"O181": 1.983, "O184": 2.0, "O175": 2.054, "O131": 2.057, "O202": 2.084}, "iao_charge": 1.55, "iao_charge_in_the_clean_stack": 1.56}], "new_bonds_angstrom": {"Si42–N238": 1.84, "Si43–N238": 1.83, "Si60–N238": 1.83}, "broken_bonds_angstrom": {"O123–Hf211": 2.96}, "largest_move_of_a_host_atom_angstrom": {"within 5 Å": 0.44, "beyond": 0.39}, "hirshfeld_spins": {"Si57": 0.49}, "hyperfine_couplings_MHz": [{"atom": "Si57", "isotope": "Si-29", "isotropic": -239.3, "principal_values": [-370.2, -174.0, -173.7]}, {"atom": "Si78", "isotope": "Si-29", "isotropic": -38.7, "principal_values": [-46.5, -35.6, -34.0]}, {"atom": "N238", "isotope": "N-14", "isotropic": 23.5, "principal_values": [20.4, 20.4, 29.9]}, {"atom": "Si49", "isotope": "Si-29", "isotropic": 10.1, "principal_values": [7.0, 10.8, 12.5]}], "localised_orbitals": [{"eV": 1.2, "spin": "down", "filling": 0.0, "share_on_the_near_atoms": 0.49, "largest_shares": {"Si57": 0.25, "N238": 0.06}}], "included_correction_for_periodic_images_eV": 0.0}], "passivated_in_HSE06": [{"charge": "+2", "net_spin_moment_mu_B": 0, "atoms": [{"atom": "N238", "bonds_angstrom": {"H239": 1.027, "Si42": 1.98, "Si60": 1.998, "Si57": 2.008}, "bond_angles_degrees": [100.5, 101.2, 102.1, 114.9, 116.1, 117.7], "iao_charge": -0.76}, {"atom": "H239", "bonds_angstrom": {"N238": 1.027}, "iao_charge": 0.28}, {"atom": "O123", "bonds_angstrom": {"Si5": 1.625, "Hf169": 2.062}, "bond_angles_degrees": [140.0], "iao_charge": -0.87, "iao_charge_in_the_clean_stack": -0.88}, {"atom": "Hf211", "bonds_angstrom": {"O184": 1.983, "O181": 1.992, "O175": 2.046, "O131": 2.059, "O202": 2.078}, "iao_charge": 1.54, "iao_charge_in_the_clean_stack": 1.56}], "new_bonds_angstrom": {"Si42–N238": 1.98, "Si57–N238": 2.01, "Si60–N238": 2.0, "N238–H239": 1.03}, "broken_bonds_angstrom": {"O123–Hf211": 3.09}, "largest_move_of_a_host_atom_angstrom": {"within 5 Å": 0.65, "beyond": 0.47}, "localised_orbitals": [{"eV": -0.03, "spin": "both", "filling": 0.0, "share_on_the_near_atoms": 0.56, "largest_shares": {"Si43": 0.23, "H239": 0.1, "Si32": 0.05, "Si35": 0.04}}], "included_correction_for_periodic_images_eV": 0.17}, {"charge": "+1", "net_spin_moment_mu_B": 1, "atoms": [{"atom": "N238", "bonds_angstrom": {"H239": 1.045, "Si60": 1.963, "Si42": 1.982, "Si43": 1.986}, "bond_angles_degrees": [100.3, 100.8, 101.3, 116.0, 116.7, 117.0], "iao_charge": -0.78}, {"atom": "H239", "bonds_angstrom": {"N238": 1.045}, "iao_charge": 0.26}, {"atom": "Si57", "bonds_angstrom": {"Si49": 2.31, "Si67": 2.312, "Si66": 2.313}, "bond_angles_degrees": [115.9, 116.1, 116.4], "iao_charge": -0.07, "iao_charge_in_the_clean_stack": 0.0}, {"atom": "O123", "bonds_angstrom": {"Si5": 1.63, "Hf169": 2.052}, "bond_angles_degrees": [139.3], "iao_charge": -0.86, "iao_charge_in_the_clean_stack": -0.88}, {"atom": "Hf211", "bonds_angstrom": {"O181": 1.987, "O184": 1.99, "O175": 2.049, "O131": 2.057, "O202": 2.08}, "iao_charge": 1.55, "iao_charge_in_the_clean_stack": 1.56}], "new_bonds_angstrom": {"Si42–N238": 1.98, "Si43–N238": 1.99, "Si60–N238": 1.96, "N238–H239": 1.05}, "broken_bonds_angstrom": {"O123–Hf211": 3.06}, "largest_move_of_a_host_atom_angstrom": {"within 5 Å": 0.36, "beyond": 0.47}, "hirshfeld_spins": {"Si57": 0.44}, "hyperfine_couplings_MHz": [{"atom": "Si57", "isotope": "Si-29", "isotropic": -96.4, "principal_values": [-223.8, -32.8, -32.6]}, {"atom": "H239", "isotope": "H-1", "isotropic": -23.0, "principal_values": [-42.8, -42.8, 16.6]}, {"atom": "N238", "isotope": "N-14", "isotropic": 31.7, "principal_values": [28.5, 28.5, 38.1]}, {"atom": "Si66", "isotope": "Si-29", "isotropic": 11.5, "principal_values": [9.1, 11.8, 13.6]}], "localised_orbitals": [{"eV": 0.54, "spin": "down", "filling": 0.0, "share_on_the_near_atoms": 0.66, "largest_shares": {"Si57": 0.23, "H239": 0.12, "N238": 0.04, "Si42": 0.04}}], "included_correction_for_periodic_images_eV": 0.04}, {"charge": "0", "net_spin_moment_mu_B": 0, "atoms": [{"atom": "N238", "bonds_angstrom": {"Si42": 1.823, "Si57": 1.836, "Si60": 1.839}, "bond_angles_degrees": [118.4, 119.2, 121.3], "iao_charge": -0.96}, {"atom": "H239", "bonds_angstrom": {"Si43": 1.473}, "iao_charge": -0.07}], "new_bonds_angstrom": {"Si42–N238": 1.82, "Si43–H239": 1.47, "Si57–N238": 1.84, "Si60–N238": 1.84}, "largest_move_of_a_host_atom_angstrom": {"within 5 Å": 0.42, "beyond": 0.17}, "included_correction_for_periodic_images_eV": 0.0, "near_atoms_angstrom": {"N238": [0.52, -0.64, 0.57], "H239": [-0.52, 0.64, -0.57], "Si60": [1.36, 0.79, 1.37], "Si42": [1.32, -1.43, -0.86], "Si57": [-0.91, -1.47, 1.37], "Si43": [-1.44, 1.4, -1.44], "Si68": [0.1, 2.38, 2.67], "Si55": [2.67, 2.4, 0.08], "Si39": [2.65, -0.14, -2.45], "Si67": [-2.48, -0.2, 2.71], "Si34": [0.03, -2.76, -2.45], "Si49": [-2.52, -2.8, 0.09], "Si51": [-2.73, 2.62, 0.06], "Si35": [-2.68, -0.13, -2.69], "Si36": [-0.01, 2.71, -2.73], "Si71": [2.88, -0.27, 2.82], "Si53": [2.82, -2.93, 0.15], "Si66": [0.13, -2.98, 2.84], "Si59": [-1.24, 3.86, 1.39]}}], "hydrogen's_vibrations_in_r²SCAN": {"charge": "0", "stretches_with_only_that_bond's_atoms_moving_per_cm": [{"bond": "Si43–H239", "length_angstrom": 1.473, "with_H": {"harmonic": 2255, "anharmonic_fundamental": 2159}, "with_D": {"harmonic": 1622, "anharmonic_fundamental": 1573}}], "harmonic_modes_of_its_H_with_all_other_atoms_held_per_cm": [566, 573, 2222], "their_zero_point_energy_eV": {"H": 0.208, "D": 0.147}}, "higher_forms_with_the_passivant": {"charge +2": {"r²SCAN": [{"eV_higher": 0.17, "net_spin_moment_mu_B": 0, "new_bonds_angstrom": {"Si42–N238": 2.01, "Si43–N238": 2.02, "Si60–N238": 1.98, "N238–H239": 1.03}, "broken_bonds_angstrom": {"O123–Hf211": 2.92}}, {"eV_higher": 0.3, "net_spin_moment_mu_B": 0, "new_bonds_angstrom": {"Si42–N238": 2.01, "Si43–N238": 2.02, "Si57–N238": 1.99, "N238–H239": 1.03}}, {"eV_higher": 0.67, "net_spin_moment_mu_B": 0, "new_bonds_angstrom": {"Si36–H239": 1.69, "Si42–N238": 2.06, "Si43–N238": 1.91, "Si43–H239": 1.59, "Si57–N238": 2.05, "Si60–N238": 2.07}, "broken_bonds_angstrom": {"Si36–Si43": 3.24, "O123–Hf211": 3.03}}, {"eV_higher": 0.73, "net_spin_moment_mu_B": 0, "new_bonds_angstrom": {"Si39–H239": 1.68, "Si42–N238": 1.91, "Si42–H239": 1.59, "Si43–N238": 2.08, "Si57–N238": 2.04, "Si60–N238": 2.07}, "broken_bonds_angstrom": {"Si39–Si42": 3.21, "O123–Hf211": 3.03}}, {"eV_higher": 0.96, "net_spin_moment_mu_B": 0, "new_bonds_angstrom": {"Si42–N238": 2.02, "Si43–N238": 2.05, "Si44–H239": 1.58, "Si55–H239": 1.57, "Si57–N238": 2.06, "Si60–N238": 1.99}, "broken_bonds_angstrom": {"Si44–Si55": 3.12, "O123–Hf211": 2.91}}]}, "charge +1": {"r²SCAN": [{"eV_higher": 0.05, "net_spin_moment_mu_B": 1, "new_bonds_angstrom": {"Si43–N238": 1.99, "Si57–N238": 2.01, "Si60–N238": 1.99, "N238–H239": 1.05}}, {"eV_higher": 0.11, "net_spin_moment_mu_B": 1, "new_bonds_angstrom": {"Si42–N238": 1.99, "Si43–N238": 2.0, "Si57–N238": 1.99, "N238–H239": 1.05}}, {"eV_higher": 0.52, "net_spin_moment_mu_B": 1, "new_bonds_angstrom": {"Si42–N238": 2.01, "Si43–N238": 2.0, "Si60–N238": 1.99, "N238–H239": 1.03}}, {"eV_higher": 0.72, "net_spin_moment_mu_B": 1, "new_bonds_angstrom": {"Si42–N238": 1.84, "Si43–N238": 1.77, "Si43–H239": 1.64, "Si51–H239": 1.64, "Si60–N238": 1.86}, "broken_bonds_angstrom": {"Si43–Si51": 3.25, "O123–Hf211": 2.94}}, {"eV_higher": 0.82, "net_spin_moment_mu_B": 1, "new_bonds_angstrom": {"Si42–N238": 1.86, "Si55–H239": 1.65, "Si57–N238": 1.85, "Si60–N238": 1.78, "Si60–H239": 1.62}, "broken_bonds_angstrom": {"Si55–Si60": 3.23}}]}, "charge 0": {"r²SCAN": [{"eV_higher": 0.07, "net_spin_moment_mu_B": 0, "new_bonds_angstrom": {"Si42–H239": 1.47, "Si43–N238": 1.83, "Si57–N238": 1.85, "Si60–N238": 1.84}}, {"eV_higher": 0.12, "net_spin_moment_mu_B": 0, "new_bonds_angstrom": {"Si42–N238": 1.83, "Si43–N238": 1.83, "Si57–N238": 1.84, "Si60–H239": 1.47}}, {"eV_higher": 0.54, "net_spin_moment_mu_B": 0, "new_bonds_angstrom": {"Si42–N238": 1.95, "Si57–N238": 1.96, "Si60–N238": 1.97, "N238–H239": 1.12}}, {"eV_higher": 0.6, "net_spin_moment_mu_B": 0, "new_bonds_angstrom": {"Si43–N238": 1.95, "Si57–N238": 1.97, "Si60–N238": 1.96, "N238–H239": 1.12}}, {"eV_higher": 0.7, "net_spin_moment_mu_B": 0, "new_bonds_angstrom": {"Si42–N238": 1.96, "Si43–N238": 1.96, "Si57–N238": 1.97, "N238–H239": 1.1}}, {"eV_higher": 1.06, "net_spin_moment_mu_B": 0, "new_bonds_angstrom": {"Si42–N238": 1.98, "Si43–N238": 1.97, "Si60–N238": 1.97, "N238–H239": 1.03}}]}}, "run_times": ["r²SCAN relaxation in our DFT code, 27 runs (237 to 238 atoms): 115 to 728 s each on 16 vCPUs (AMD EPYC, Intel Xeon).", "search of the defect's forms with the learned potential PET-MAD, 6 runs (237 to 238 atoms): 154 to 598 s each on 16 vCPUs (AMD EPYC, Intel Xeon).", "r²SCAN single point with a search for lower states in our DFT code, 4 runs (237 to 238 atoms): 243 to 1,078 s each on 16 vCPUs (AMD EPYC, Intel Xeon).", "r²SCAN rough single points on the proposed forms in our DFT code, 18 runs (237 to 238 atoms): 101 to 357 s each on 16 vCPUs (AMD EPYC, AMD EPYC 9755, Intel Xeon, Intel Xeon 6975P-C).", "r²SCAN relaxation in our DFT code, 66 runs (237 to 238 atoms): 13 to 47 s each on one H100.", "relaxations with a learned potential, and not DFT, 18 runs (237 to 238 atoms): 5 to 14 s each on one shared H100.", "r²SCAN single point with a search for lower states in our DFT code, 7 runs (237 to 238 atoms): 16 to 52 s each on one H100.", "HSE06 relaxation in our DFT code (237 atoms): 712 s on 16 vCPUs (AMD EPYC).", "HSE06 single point with a search for lower states in our DFT code (237 atoms): 1,194 s on 32 vCPUs (AMD EPYC).", "HSE06 relaxation in our DFT code, 11 runs (237 to 238 atoms): 20 to 59 s each on one H100.", "HSE06 single point with a search for lower states in our DFT code, 6 runs (237 to 238 atoms): 56 to 70 s each on one H100.", "HISS single point with a search for lower states in our DFT code, 6 runs (237 to 238 atoms): 78 to 102 s each on one H100.", "HISS single point with a search for lower states in our DFT code (237 atoms): 1,365 s on 32 vCPUs (AMD EPYC).", "TASK single point with a search for lower states in our DFT code, 6 runs (237 to 238 atoms): 16 to 28 s each on one H100.", "TASK single point with a search for lower states in our DFT code (237 atoms): 240 s on 16 vCPUs (AMD EPYC).", "r²SCAN displacements of hydrogen in our DFT code (238 atoms): 1,003 s on 16 vCPUs (AMD EPYC 9755).", "HSE06 relaxation in our DFT code, 6 runs (238 atoms): 20 to 39 s each on one H200.", "HSE06 single point with a search for lower states in our DFT code, 3 runs (238 atoms): 57 to 67 s each on one H200."]}